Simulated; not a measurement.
{"formula": "LiIr", "space_group": "P-6m2", "property": "plasma frequency and Fermi velocity", "method": {"name": "r²SCAN", "program": "The DFT code and BoltzTraP2 26.3.1", "known_error": "In our tests on 28 metals, its plasma frequencies missed the measured ones by 13% in the median and were mostly too high, most of all in the magnets Fe and FeSn, at 1.7 and 2.6 times the measured."}, "notes": ["BoltzTraP2 interpolated the bands from 9240 irreducible k-points. The sums over the Fermi surface are at 300 K, without spin–orbit coupling. The plasma frequency is Drude's, unscreened. All electrons are taken to have one mean free path λ, which isn't calculated. Correlations that make electrons heavier are left out."], "structure": {"cell": {"a": 2.648, "c": 4.365}, "sites": [["Li", "1a", 0, 0, 0], ["Ir", "1d", "1/3", "2/3", 0.5]], "relaxed_in": "r²SCAN", "starting_structure": "a measured one from the Crystallography Open Database"}, "values": {"plasma_frequency_eV": 7.15, "rms_fermi_velocity_1e5_m_per_s": 6.69, "resistivity_times_mean_free_path_1e-16_ohm_m2": 8.0, "lowest_plasma_frequency_eV": 0.51, "highest_plasma_frequency_eV": 8.75, "resistivity_times_mean_free_path_along_best_axis_1e-16_ohm_m2": 5.35, "resistivity_times_mean_free_path_along_worst_axis_1e-16_ohm_m2": 950}, "ground_state": {"method": "r²SCAN", "program": "dft", "energy_above_hull_meV_per_atom": 24, "magnetic_order": "none"}, "notes_on_the_results": {"notes": ["The plasma frequency is 8.75 eV in the ab plane and 0.51 along c, with a root mean square of 7.15. On their own k-mesh, these sums have 0.58 states per eV and atom at the Fermi level.", "The resistivity times λ is 5.35 × 10⁻¹⁶ Ω m² in the ab plane and 950 along c, with a harmonic mean of 8.00."]}, "run_times": {"this_property": ["r²SCAN single point with band energies, 11 runs (2 atoms, 2,025 k-points): from 5 s (bands at 198 k-points) to 21 s (bands at 3,080 k-points) on 4 vCPUs (AMD EPYC), summing to 2.0 min.", "BoltzTraP2, band interpolation and Boltzmann transport, 3 runs (2 atoms, 3 bands): from 10 s (198 irreducible k-points) to 24 s (1,254 irreducible k-points) on 4 vCPUs (AMD EPYC), summing to 45 s.", "BoltzTraP2, band interpolation and Boltzmann transport, 2 runs (2 atoms, 3 bands): 83 s (3,472 irreducible k-points) and 8.5 min (9,240 irreducible k-points) on 32 vCPUs (AMD EPYC).", "Together these used 5.4 vCPU-hours."]}}